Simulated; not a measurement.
{"formula": "Sc2Al", "space_group": "P6_3/mmc", "property": "plasma frequency and Fermi velocity", "method": {"name": "r²SCAN", "program": "The DFT code and BoltzTraP2 26.3.1", "known_error": "In our tests on 28 metals, its plasma frequencies missed the measured ones by 13% in the median and were mostly too high, most of all in the magnets Fe and FeSn, at 1.7 and 2.6 times the measured."}, "notes": ["BoltzTraP2 interpolated the bands from 654 irreducible k-points. The sums over the Fermi surface are at 300 K, without spin–orbit coupling. The plasma frequency is Drude's, unscreened. All electrons are taken to have one mean free path λ, which isn't calculated. Correlations that make electrons heavier are left out.", "These are the figures of the magnetic order that is given, and can change much with that order."], "caution": "The crystal's structure or ground state is in some doubt; see the notes after the results.", "values": {"plasma_frequency_eV": 2.88, "rms_fermi_velocity_1e5_m_per_s": 2.7, "resistivity_times_mean_free_path_1e-16_ohm_m2": 17.4, "lowest_plasma_frequency_eV": 2.63, "highest_plasma_frequency_eV": 3.33, "resistivity_times_mean_free_path_along_best_axis_1e-16_ohm_m2": 13.5, "resistivity_times_mean_free_path_along_worst_axis_1e-16_ohm_m2": 20.3, "spin_polarisation_of_current_percent": 28}, "structure": {"cell": {"a": 4.891, "c": 6.163}, "sites": [["Sc", "2a", 0, 0, 0], ["Sc", "2c", "1/3", "2/3", 0.25], ["Al", "2d", "1/3", "2/3", 0.75]], "relaxed_in": "r²SCAN", "starting_structure": "a calculated one from the Open Quantum Materials Database"}, "ground_state": {"method": "r²SCAN", "program": "dft", "energy_above_hull_meV_per_atom": 0, "magnetic_order": "ferromagnetic", "kind_of_order_is_decided_in_this_method": false}, "notes_on_the_results": {"notes": ["The plasma frequency is 2.63 eV in the ab plane and 3.33 along c, with a root mean square of 2.88.", "The resistivity times λ is 20.3 × 10⁻¹⁶ Ω m² in the ab plane and 13.5 along c, with a harmonic mean of 17.4.", "The mean plasma frequency is 2.31 eV for the majority spin and 1.73 eV for the minority spin, which add in squares. In these sums the two spins have 0.72 and 0.21 states per eV and atom, with root-mean-square velocities of 2.46 and 3.40 × 10⁵ m/s. With one relaxation time, the current's spin polarisation is 28%, in favour of the majority spin.", "The remaining notes are on the crystal's structure and ground state.", "The crystal's relaxation began in space group Pnma with 12 atoms in the primitive cell, and ended within 0.03 Å of the higher symmetry of space group P6_3/mmc.", "The magnetic order is undecided, since the lowest states are too close to rank with confidence. DFT often gives a metal weak moments that the real one lacks, so this one's may not be real."]}, "run_times": {"this_property": ["r²SCAN single point with band energies, 5 runs (6 atoms, 700 k-points, spin-polarised): from 11 s (bands at 320 k-points) to 18 s (bands at 654 k-points) on 16 vCPUs (AMD EPYC), summing to 71 s.", "BoltzTraP2, band interpolation and Boltzmann transport, 3 runs (6 atoms, 9 bands): from 4 s (115 irreducible k-points) to 6 s (654 irreducible k-points) on 4 vCPUs (AMD EPYC), summing to 14 s.", "Together these used 20 vCPU-minutes."]}}